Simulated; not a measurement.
{"formula": "HfAuZn", "space_group": "P6_3/mmc", "property": "plasma frequency and Fermi velocity", "method": {"name": "r²SCAN", "program": "The DFT code and BoltzTraP2 26.3.1", "known_error": "In our tests on 28 metals, its plasma frequencies missed the measured ones by 13% in the median and were mostly too high, most of all in the magnets Fe and FeSn, at 1.7 and 2.6 times the measured."}, "notes": ["BoltzTraP2 interpolated the bands from 162 irreducible k-points. The sums over the Fermi surface are at 300 K, without spin–orbit coupling. The plasma frequency is Drude's, unscreened. All electrons are taken to have one mean free path λ, which isn't calculated. Correlations that make electrons heavier are left out."], "structure": {"cell": {"a": 4.522, "c": 5.845}, "sites": [["Hf", "2a", 0, 0, 0], ["Au", "2c", "1/3", "2/3", 0.25], ["Zn", "2d", "1/3", "2/3", 0.75]], "relaxed_in": "r²SCAN", "starting_structure": "a calculated one from the Alexandria database"}, "values": {"plasma_frequency_eV": 5.64, "rms_fermi_velocity_1e5_m_per_s": 6.39, "resistivity_times_mean_free_path_1e-16_ohm_m2": 10.4, "lowest_plasma_frequency_eV": 4.0, "highest_plasma_frequency_eV": 7.96, "resistivity_times_mean_free_path_along_best_axis_1e-16_ohm_m2": 5.34, "resistivity_times_mean_free_path_along_worst_axis_1e-16_ohm_m2": 19.9}, "ground_state": {"method": "r²SCAN", "program": "dft", "energy_above_hull_meV_per_atom": 20, "magnetic_order": "none"}, "notes_on_the_results": {"notes": ["The plasma frequency is 4.00 eV in the ab plane and 7.96 along c, with a root mean square of 5.64. On their own k-mesh, these sums have 0.51 states per eV and atom at the Fermi level.", "The resistivity times λ is 19.9 × 10⁻¹⁶ Ω m² in the ab plane and 5.34 along c, with a harmonic mean of 10.4.", "The remaining notes are on the crystal's structure and ground state.", "The crystal lies 20 meV per atom above another structure of this formula, one from OQMD in space group P-62m."]}, "run_times": {"this_property": ["r²SCAN single point with band energies, 3 runs (6 atoms, 567 k-points): from 22 s (bands at 70 k-points) to 36 s (bands at 320 k-points) on 4 vCPUs (Intel Xeon), summing to 90 s.", "BoltzTraP2, band interpolation and Boltzmann transport, 2 runs (6 atoms, 7 bands): 8 s (162 irreducible k-points) and 9 s (70 irreducible k-points) on 4 vCPUs (AMD EPYC).", "Together these used 7.1 vCPU-minutes."]}}